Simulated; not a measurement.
{"formula": "CoNi6Rh", "space_group": "P4/mmm", "property": "magnetocrystalline anisotropy and orbital moments", "method": {"name": "r²SCAN with spin–orbit coupling, in the projected form, by second variation, summed by tetrahedra, without the spins' canting", "program": "dft", "known_error": "On 20 ferromagnetic metals in our tests, given their measured structures and orders, it had the measured easy direction for 16 and the anisotropy constant within a factor of two for 10, but another order can reverse its sign. r²SCAN has no unique form for spins that can tilt. On 60 random magnets with small cells, in the DFT code but with smearing, older PAW data and coarser k-meshes, the spin–orbit part in its multicollinear form, which we trust less, differed from the projected form's by a median of 21%, and had the other sign for 6."}, "notes": ["The anisotropy is for 0 K, and includes the dipolar energy. We haven't tested the orbital moments against measurements.", "An element's sites are numbered as they come in the structure.", "The remaining notes are on the crystal's structure and ground state.", "r²SCAN puts the magnetic metals Cr, Fe and Co too low in energy beside many of their compounds, so one that has been made can seem unstable, most of all where that element is among its competing phases.", "r²SCAN can give a metal moments that are too large, or that the real one lacks, and can choose the wrong order."], "caution": "The crystal's structure or ground state is in some doubt; see the notes after the results.", "values": {"anisotropy_constant_MJ_per_m3": -0.63, "anisotropy_energy_meV_per_magnetic_atom": -0.05, "easy_plane_at_right_angles_to": "c", "direction_is_clear_of_the_k_point_error": true, "field_that_turns_it_out_of_the_plane_T": 1.6, "spin_magnetisation_T": 0.99, "orbital_moments_μB": {"spins along c": {"Co": 0.081, "Ni1": 0.036, "Ni2": 0.057, "Ni3": 0.055, "Rh": 0.067}, "spins along a": {"Co": 0.084, "Ni1": 0.053, "Ni2": 0.062, "Ni3": 0.052, "Rh": 0.071}}}, "structure": {"cell": {"a": 3.564, "c": 6.979}, "sites": [["Co", "1a", 0, 0, 0], ["Ni", "1c", 0.5, 0.5, 0], ["Ni", "1d", 0.5, 0.5, 0.5], ["Ni", "4i", 0, 0.5, 0.2406], ["Rh", "1b", 0, 0, 0.5]], "relaxed_in": "r²SCAN", "starting_structure": "a calculated one from the Alexandria database"}, "ground_state": {"method": "r²SCAN", "program": "dft", "energy_above_hull_meV_per_atom": 18, "magnetic_order": "ferromagnetic"}, "notes_on_the_results": {"notes": ["Spin–orbit coupling is added to the collinear state by second variation. In r²SCAN the spin moments within atomic spheres are Co 2.04, Ni1 0.80, Ni2 0.88, Ni3 0.89, Rh 0.81 μB. The magnetic atoms are taken to be those of Co, Ni1, Ni2 and Ni3.", "The spins lie in the plane at right angles to c. Along c they cost 0.050 meV per magnetic atom more, so K = −0.63 MJ/m³, to within about 0.05 from the k-points and how they are summed.", "In meV per magnetic atom, the energy along a less that along c is made of −0.057 from spin–orbit coupling in second variation with smearing, +0.008 from removing the smearing and −0.001 from the dipolar fields between the atoms (without a sample's shape). Half the change in each element's spin–orbit energy is Co +0.011, Ni −0.020, Rh −0.045. That splits what two elements cause together equally between them, and would add up to the first part if second order were exact.", "Orbital moments are means over a site's atoms, projected on orthogonalised (Löwdin) atomic orbitals, in second variation, and positive where parallel to the atom's spin.", "As a magnet it has no easy axis, and so no magnetic hardness.", "The dipolar part is summed over the spin density of the run without spin–orbit coupling. It leaves out each atom's field on itself, taking an atom to be all the points that lie nearest to it.", "In its projected form, r²SCAN sees the spin density only along the direction that is being tested, so a tilt of the spins away from that direction has no exchange field. Symmetry lets the spins cant when they lie along some of these directions. The projected form leaves out the energy of that canting, which can exceed the whole anisotropy, and reverse its sign.", "The finest k-mesh has 11,664 points. The directions' energies are summed on it by tetrahedra, which have no smearing but converge more slowly with the k-mesh. The density, the spin and orbital moments and the elements' shares have a Gaussian smearing of 0.1 eV. The PAW data and the cutoff, of 561 eV, are the defaults of the DFT code.", "The remaining notes are on the crystal's structure and ground state.", "The ground state leaves out spin–orbit coupling, which is strong on Rh, and can change or remove the moments, and with them the order and any gap."]}, "run_times": {"this_property": ["r²SCAN single point (8 atoms, 432 k-points, spin-polarised): 15 s on 4 vCPUs (Intel Xeon).", "NumPy and SciPy, dipolar sum over the spin density: 2 s on 4 vCPUs (Intel Xeon).", "r²SCAN single point with force-theorem magnetic anisotropy, continued from the converged state, 2 runs (8 atoms, 432 k-points, spin-polarised): 2.7 min (3,456-point k-mesh for the non-self-consistent bands) and 4.9 min (11,664-point k-mesh for the non-self-consistent bands) on 4 vCPUs (Intel Xeon).", "Together these used 31 vCPU-minutes."]}}